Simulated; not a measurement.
{"formula": "Cu6Zn3As4S12", "space_group": "R3", "property": "electronic permittivity and Born charges", "method": {"name": "HSE06 perturbation theory, with the ions held, on the structure from r²SCAN", "program": "dft", "known_error": "In our tests of HSE06 on 19 crystals without moments, the electronic permittivity was typically 2% from the measured one, and at worst 35% too low."}, "notes": ["The indices and the reflectance, at normal incidence, hold well below the gap and above the vibrations, and the polarisability is by Clausius and Mossotti's relation. A single permittivity is a mean over directions, and the single index and the reflectance follow from the mean electronic permittivity. The principal indices are listed lowest first, and the birefringence is their spread.", "Tensors have x along a and y in the plane of a and b, and a Born tensor is that of the atom at its site's listed position, with a row for each direction of the field. An element's sites are numbered in the structure's order.", "The structure's stability wasn't tested in HSE06.", "The remaining notes are on the crystal's structure and ground state.", "r²SCAN puts Cu's and Ag's filled d levels too high, so such a compound's gap is typically 0.6 to 1.1 eV too narrow, and can close."], "caution": "Some of these results are doubtful; see the notes after them.", "structure": {"cell": {"a": 13.43, "c": 9.141}, "sites": [["Cu", "9b", 0.037, 0.592, 0], ["Cu", "9b", 0.0526, 0.1674, 0.6776], ["Zn", "9b", 0.1067, 0.3584, 0.9963], ["As", "3a", 0, 0, 0.3121], ["As", "9b", 0.1629, 0.1168, 0.9969], ["S", "9b", 0.0311, 0.5977, 0.7501], ["S", "9b", 0.0453, 0.1694, 0.4274], ["S", "9b", 0.1052, 0.3551, 0.7393], ["S", "9b", 0.1921, 0.1317, 0.7541]], "relaxed_in": "r²SCAN", "starting_structure": "a calculated one from the Materials Cloud three-dimensional crystals database, as copied in the data set Massive Atomic Diversity"}, "values": {"electronic_permittivity": 7.75, "refractive_index": 2.78, "principal_refractive_indices": [2.773, 2.773, 2.806], "birefringence": 0.033, "reflectance_below_the_gap": 0.222, "electronic_polarisability_Å3_per_formula_unit": 78.7, "electronic_permittivity_tensor": [[7.69, 0, 0], [0, 7.69, 0], [0, 0, 7.87]], "born_charges_e": [{"site": "Cu1", "mean": 0.67, "tensor": [[0.66, -0.05, -0.05], [-0.16, 0.63, -0.09], [-0.03, -0.12, 0.72]]}, {"site": "Cu2", "mean": 0.66, "tensor": [[0.71, 0.04, -0.05], [0.09, 0.76, -0.12], [0, 0.14, 0.5]]}, {"site": "Zn", "mean": 2.17, "tensor": [[1.98, 0.13, -0.05], [-0.12, 2.47, -0.27], [-0.04, 0.17, 2.05]]}, {"site": "As1", "mean": 1.84, "tensor": [[2.26, -0.07, 0], [0.07, 2.26, 0], [0, 0, 1.01]]}, {"site": "As2", "mean": 2.14, "tensor": [[1.95, -0.58, 0.21], [-0.54, 1.83, 0.55], [0.32, 0.47, 2.62]]}, {"site": "S1", "mean": -1.57, "tensor": [[-1.63, -0.74, 0.28], [-0.68, -1.99, 0.11], [0.61, 0.38, -1.09]]}, {"site": "S2", "mean": -1.52, "tensor": [[-1.66, 0.63, 0.04], [0.72, -1.77, -0.44], [-0.16, -0.11, -1.13]]}, {"site": "S3", "mean": -1.9, "tensor": [[-2.21, -0.65, 0.11], [-0.56, -1.56, 0.48], [0.36, 0.43, -1.92]]}, {"site": "S4", "mean": -1.25, "tensor": [[-0.9, 0.14, 0.2], [0.13, -0.77, -0.1], [0.39, 0.19, -2.08]]}]}, "ground_state": {"method": "r²SCAN", "program": "dft", "energy_above_hull_meV_per_atom": 32, "magnetic_order": "none"}, "notes_on_the_results": {"notes": ["Where the gap without exact exchange is narrow or closed, as it is here, HSE06's electronic permittivity can be far off."]}, "run_times": {"this_property": ["HSE06 single point (25 atoms, 3×3×3 k-mesh): 35 s on 16 vCPUs (AMD EPYC).", "HSE06 DFPT permittivity and Born charges with their ground state (25 atoms, 3×3×3 k-mesh, further k-points of its own for the field's response): 12 min on 32 vCPUs (Intel Xeon).", "Together these used 6.5 vCPU-hours."]}}